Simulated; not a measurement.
{"formula": "LaCo6Ga12", "space_group": "R-3m", "property": "altermagnetism and spin splitting", "method": {"name": "r²SCAN", "program": "dft", "known_error": "Its classing of a given order agreed with a second analysis for all 137 antiferromagnets in our tests, so it is as sure as the calculated order and structure."}, "notes": ["The remaining notes are on the crystal's structure and ground state.", "r²SCAN puts the magnetic metals Cr, Fe and Co too low in energy beside many of their compounds, so one that has been made can seem unstable, most of all where that element is among its competing phases."], "caution": "The crystal's structure or ground state is in some doubt; see the notes after the results.", "structure": {"cell": {"a": 10.893, "c": 8.351}, "sites": [["La", "3a", 0, 0, 0], ["Co", "18h", 0.1391, 0.8609, 0.5895], ["Ga", "18g", 0.3819, 0, 0.5], ["Ga", "18h", 0.0904, 0.9096, 0.3291]], "relaxed_in": "r²SCAN", "starting_structure": "a calculated one from the Alexandria database"}, "values": {"is_altermagnet": false, "largest_spin_moment_within_a_sphere_μB": 0.68}, "ground_state": {"method": "r²SCAN", "program": "dft", "energy_above_hull_meV_per_atom": 100, "magnetic_order": "antiferromagnetic"}, "notes_on_the_results": {"notes": ["In the calculated order, spins are parallel out to 3.02 Å, and opposed in all of the Co–Co pairs at 3.88 Å and in none at 4.20 Å. The real crystal's pattern can be another.", "It isn't an altermagnet, since a translation takes one spin's atoms to the other's, which makes the two spins' bands the same at every k-point. None of the orders that were searched is one.", "The remaining notes are on the crystal's structure and ground state.", "DFT often gives a metal weak moments that the real one lacks, so this one's may not be real."]}}